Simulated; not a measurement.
{"formula": "SrCl2·2H2O", "space_group": "C2/c", "property": "relaxed structure and formation energy", "method": {"name": "r²SCAN+rVV10", "program": "dft", "known_error": "On layered crystals in our tests, it missed measured formation enthalpies by 0.08 eV per atom and volumes by 1.9% on average. Its competing phases and elements may have used any of our builds. Put on one zero, their energies agreed within 0.13 meV per atom in nine of ten, but about one magnetic run in fifty ended in another state."}, "notes": ["A learned potential took the relaxation's first steps, and DFT finished it. No distortion of lower symmetry was looked for, except any that an order of spins or orbitals brings, so the crystal may be unstable against one.", "The hull is built from a list of measured and predicted phases of these elements, in the same method. Most of those were relaxed by a learned potential and then loosely by DFT, which in a few left the potential's cell as it was.", "The formation energy leaves out zero-point energy, which matters with so much hydrogen.", "A label such as H1 counts that element's sites, in the structure's order.", "Our list of phases has no other structure of this formula, so none was compared.", "The gap in r²SCAN+rVV10 is typically 20 to 30% too narrow, by our tests."], "structure": {"cell": {"a": 11.596, "b": 6.359, "c": 6.633, "beta": 106.23}, "sites": [["Sr", "4e", 0, 0.2391, 0.25], ["O", "8f", 0.1094, 0.0837, 0.9734], ["H", "8f", 0.1222, 0.1966, 0.8799], ["H", "8f", 0.1904, 0.0466, 0.057], ["Cl", "8f", 0.1477, 0.4068, 0.6564]], "relaxed_in": "r²SCAN+rVV10", "before_relaxation": {"source": "a measured one, of the deuterated compound, from the Crystallography Open Database", "space_group": "C2/c", "cell": {"a": 11.692, "b": 6.407, "c": 6.699, "beta": 105.55}, "sites": [["Sr", "4e", 0, 0.2441, 0.25], ["O", "8f", 0.1086, 0.0804, 0.9748], ["H", "8f", 0.1218, 0.1926, 0.8841], ["H", "8f", 0.1885, 0.0428, 0.0461], ["Cl", "8f", 0.146, 0.4073, 0.6503]]}}, "values": {"formation_energy_eV_per_atom": -1.72, "energy_above_hull_meV_per_atom": 0, "cohesive_energy_eV_per_atom": 3.9, "band_gap_eV": 5.89, "gap_is_direct": true, "least_direct_gap_eV": 5.89, "density_g_per_cm3": 2.75, "volume_Å3_per_atom": 13.05, "magnetic_order": "none", "dimensions_of_bonding": 2, "is_polar": false, "nearest_neighbours_Å": {"O–H": 0.98, "H–Cl": 2.08, "Sr–O": 2.64}, "neighbours": {"Sr": "4 O (2 at 2.64 and 2 at 2.69 Å) and 4 Cl (2 at 2.96 and 2 at 3.00 Å) [SrO₄Cl₄ square antiprism]", "O": "2 H at 0.98 and 0.99 Å (104° apart) and 2 Sr at 2.64 and 2.69 Å (Sr–O–Sr 115°)", "H1": "1 O at 0.99 Å, facing 1 Cl at 2.08 Å (O–H···Cl 173°)", "H2": "1 O at 0.98 Å, facing 1 Cl at 2.29 Å (O–H···Cl 151°)", "Cl": "1 H at 2.08 Å (bonded to another atom) and 2 Sr at 2.96 and 3.00 Å (Sr–Cl–Sr 104°)"}, "lowest_mixture_of_other_formulas": [{"formula": "SrCl2·H2O", "space_group": "Pnma", "share_of_atoms": 0.533, "formation_energy_eV_per_atom": -2.026, "structure_is_from": "Alexandria"}, {"formula": "SrCl2·6H2O", "space_group": "P321", "share_of_atoms": 0.467, "formation_energy_eV_per_atom": -1.347, "structure_is_from": "the Materials Project"}], "energy_above_that_mixture_meV_per_atom": -10}, "measured": ["Measured at 300 K: a = 11.692 Å, b = 6.407 Å, c = 6.699 Å and β = 105.55° (Möller and Lutz, Acta Crystallographica C, 1993; COD 2001699). That crystal had deuterium in place of hydrogen. The relaxed volume is 2.9% smaller. In the measured cell, the relaxed fractional coordinates put every atom within 0.08 Å of its measured place.", "Measured: density 2.6715 g/cm³ (298 K).", "Measured: density 2.67 g/cm³.", "Measured: formation enthalpy -1437 kJ/mol for SrCl2(H2O)2 (298.15 K).", "Measured: formation enthalpy -1438 kJ/mol for SrCl2(H2O)2 (298 K).", "Measured: volume 13.43 Å³/atom (300 K, diffraction).", "Measured: volume 13.23 Å³/atom (2 K, diffraction)."], "notes_on_the_results": {"notes": ["Through its 4 O and 4 Cl, Sr shares edges with 4 Sr.", "The strongest bonds, judged by their lengths, form layers, and the shortest contact between those is H–Cl at 2.29 Å. Between atoms other than H it is O–Cl at 3.18 Å.", "The formation energy is relative to fcc Sr (ferromagnetic in r²SCAN+rVV10, unlike the real metal; the moments lower that metal by about 8 meV per Sr atom), O₂ molecules, H₂ molecules and Cl₂ molecules.", "The relaxed crystal is itself among the listed phases, one from the Materials Project, and the Materials Project or the COD lists a sample in its space group.", "No moments survive from a start with parallel spins.", "The band gap is direct, at Γ."]}, "run_times": {"relaxation_and_ground_state": ["r²SCAN+rVV10 single point (18 atoms, 48 k-points, spin-polarised): 7 s on 16 vCPUs (AMD EPYC).", "r²SCAN+rVV10 relaxation, 2 runs (18 atoms): 7 s (48 k-points, 8 steps) and 7 s (180 k-points, 2 steps) on 16 vCPUs (AMD EPYC).", "r²SCAN+rVV10 single point with band energies (18 atoms, 48 k-points, bands at 92 k-points): 7 s on 16 vCPUs (AMD EPYC).", "r²SCAN+rVV10 single point with band energies (18 atoms, 48 k-points, bands at 5 k-points): 10 s on 4 vCPUs (AMD EPYC).", "Together these used 8.1 vCPU-minutes."]}}